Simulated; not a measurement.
{"subject": "Diffusion of one Nb adatom on TiN(111), with a full layer of NH in the places of the next N", "series": ["Adatoms on TiN(111), with a full layer of NH in the places of the next N, in which the adatom changes"], "substrate": "The cell has Ti₄₈H₁₂N₄₈O₁₂ and one adatom, in 10.35 × 10.35 Å at 120°, and is 25.9 Å high. The slab was cut from the bulk crystal, with 7 atomic layers, of which 4 are Ti. The lowest 3 are held at the bulk's places. A held layer of O covers its back. Its lattice constants are r²SCAN+rVV10's. The full, ordered layer is an idealised ending. The clean slab was relaxed in each semilocal method, also from one random shake, which found nothing lower by over 0.02 eV.", "method": {"r²SCAN+rVV10": "Plane-wave PAW in the DFT code, with a cutoff of 570 eV (the middle of a smooth one), 3 × 3 k-points centred on Γ, Gaussian smearing of 0.15 eV extrapolated to zero, and a dipole correction. Spin is collinear, with a free moment. Each site and saddle is converged to 0.03 eV/Å on DFT's own forces, and each saddle's DFT curvature along its path is negative or nearly zero, unless a doubt says otherwise. Forces had an SCF tolerance of 1e-6 eV an atom, which is looser than the default. Each energy had the default, and the program's search for lower electronic states.", "rev-vdW-DF2": "Converged in the same way in the same cell, with a cutoff of 510 eV. Its points began at r²SCAN+rVV10's, and it had no search of its own for other sites or paths.", "RPBE": "Converged in the same way in the same cell, with a cutoff of 510 eV. Its points began at r²SCAN+rVV10's, and it had no search of its own for other sites or paths.", "search": "The learned potential PET-MAD-S v1.6.0, corrected to this case's 94 r²SCAN+rVV10 points, proposed the structures. From 6 unlike places it found 5 sites and traced 11 paths between sites. Exchange with the surface's atoms isn't covered. Every energy here is DFT's, but which sites a saddle joins, and the stability of each point in other directions, rest on that corrected potential. Two uncorrected potentials also relaxed starts on and between the surface's caps, and gave no new low site.", "left_out": "The energies have no zero-point or thermal part, and no spin–orbit coupling. The cell is neutral, and the surface has no defects but those named."}, "known_errors": ["Against 87 measured barriers on flat faces, mostly of metals, r²SCAN+rVV10's median error is 26% (0.08 eV), more often too high than too low, which misses our mark of 20%. Between cases that share an adatom or a substrate and differ by over 0.1 eV, it has the right order in 169 of 186 pairs, with a mean error of 47% of the mean difference. The measurements have errors too, and those of different laboratories sometimes differ severalfold. Only 9 of them aren't on metals (Ge(001), Si(001), TiO2(110), graphene), and there the median error is 31% (0.09 eV), or 26% in PBEsol.", "Against 26 measured adsorption energies of metal atoms, nearly all on metals, r²SCAN+rVV10's median error is 26% (0.53 eV; always guessing the measured median gives 15%), and it binds too strongly in 21. That misses our mark of 10%.", "A harder search from other starts, begun on another potential, was made for 19 random cases of this sort (4 slower ones, on the less symmetric faces above all, had not ended, and may do worse). It changed 1 of 18 barriers by over 0.03 eV (+0.12 eV), and 3 more had a value in only one of the searches. Rearranged structures are only met by chance, and it met one over 0.1 eV below the usual search's lowest in 4 of those cases. In one its lowest site was 0.1 eV (3%) lower.", "Thicker or wider slabs of this sort weren't tried with an adatom."], "meanings": "An adsorption energy is from the clean slab and the free atom, and is negative where the atom binds. A barrier for hopping is the highest saddle on the lowest route that was found from the adatom's lowest site to a copy of it, less that site's energy. A structure counts as rearranged, and not as a site, if an atom of the slab has left its place, or if the adatom lies over 2 Å below where it would touch the slab from above (by covalent radii). Hydrogen isn't counted in that height, and at a site the hydrogens may have turned, and one may have left its atom, by up to 4.2 Å.", "doubts": ["Some of these results are doubtful; see the notes after them."], "energies_eV": {"barrier for hopping, in any other direction": {"r²SCAN+rVV10": 1.393, "rev-vdW-DF2": 1.43, "RPBE": 1.434}, "adsorption energy": {"r²SCAN+rVV10": -5.902, "rev-vdW-DF2": -6.738, "RPBE": -5.729}, "adsorption energy in the rearranged structure": {"r²SCAN+rVV10": -6.483}}, "not_found": ["r²SCAN+rVV10 has no barrier for hopping in the easiest direction, as it didn't converge on a saddle at the top of the path."], "agreement_between_methods": ["The adsorption energy spans 1.009 eV among these 3 methods, or 16% of their mean size.", "They agree on the sign of each energy that more than one of them gives."], "routes_in_r²SCAN+rVV10": {"barrier for hopping, in any other direction": "On the corrected potential the route has 7 moves, of 1.5, 0.1, 1.5, 3.0, 1.5, 0.1 and 1.5 Å, and advances by (2.6, 1.5) Å. A move of under 0.3 Å is the surface's own rearrangement, such as a dimer's flip."}, "sites_and_saddles_in_r²SCAN+rVV10": {"lowest site": {"nearest_neighbours_A": "1 H at 1.85, 1 N at 1.87, 2 N at 2.00, 2 H at 2.56, 2 Ti at 2.83, 1 Ti at 2.93", "height_over_the_clean_slab's_outermost_atom_A": 0.1, "most_displaced_atom_of_the_slab": "H, by 2.38 Å, with its neighbours 1 Nb at 1.85 Å", "adatom's_Bader_charge_e": 2.02, "adatom's_Hirshfeld_moment_muB": 0.0, "change_in_the_work_function_eV": 0.53, "atoms_around_the_adatom_A": "Nb 0.00 0.00 0.00; H 0.10 -0.18 1.84; N 0.79 -1.36 -1.00; N -1.77 0.11 -0.92; N 0.79 1.59 -0.92; H -2.55 0.12 -0.24; H 1.17 2.26 -0.24; Ti -0.97 -1.42 -2.25; Ti 1.71 0.13 -2.25; Ti -0.96 1.66 -2.22; H -1.81 -2.88 -0.10; H 3.40 0.13 -0.10; N -0.08 0.14 -3.42; N -1.81 -2.87 -1.11; N 3.39 0.13 -1.11; H -1.82 3.15 -0.09; N -1.81 3.13 -1.10; Ti 1.61 -2.79 -2.15; Ti -3.52 0.13 -2.22; Ti 1.65 3.11 -2.22"}, "saddle of the hop in another direction": {"energy_over_the_lowest_site_eV": 1.393, "nearest_neighbours_A": "1 H at 1.83, 1 N at 1.86, 1 N at 1.98, 1 N at 2.45, 1 Ti at 2.46", "height_over_the_clean_slab's_outermost_atom_A": 0.14, "most_displaced_atom_of_the_slab": "H, by 2.40 Å, with its neighbours 1 Nb at 1.83 Å", "adatom's_Bader_charge_e": 1.81, "adatom's_Hirshfeld_moment_muB": 0.0, "change_in_the_work_function_eV": 0.56, "adatom's_rough_share_of_the_motion_along_the_path": 0.51, "atoms_around_the_adatom_A": "Nb 0.00 0.00 0.00; H 1.05 -0.16 1.49; N -0.21 -1.48 -1.10; N -0.26 1.71 -0.96; N 2.23 0.10 -1.03; Ti 0.68 0.08 -2.37; H -0.40 2.48 -0.29; H 2.59 0.07 -0.08; N -2.71 0.10 -1.05; H -3.06 0.12 -0.09; Ti -1.96 -1.41 -2.20; Ti -1.99 1.61 -2.23; N -1.08 0.11 -3.45; H 2.30 -2.83 -0.14; Ti 0.62 -2.90 -2.22; H 2.31 3.07 -0.14; N 2.36 -2.89 -1.15; Ti 0.65 3.15 -2.28; H -2.80 -2.90 -0.13; N 1.50 -1.40 -3.48; N 2.35 3.10 -1.15; N 1.50 1.61 -3.47; Ti 3.23 -1.40 -2.21; N -2.82 -2.89 -1.14"}, "other site 1": {"energy_over_the_lowest_site_eV": 1.213, "nearest_neighbours_A": "1 H at 1.86, 1 N at 1.87, 1 N at 2.03, 1 N at 2.10, 1 Ti at 2.45", "height_over_the_clean_slab's_outermost_atom_A": 0.19, "most_displaced_atom_of_the_slab": "H, by 2.65 Å, with its neighbours 1 Nb at 1.86 Å", "adatom's_Bader_charge_e": 1.93, "adatom's_Hirshfeld_moment_muB": 0.0, "change_in_the_work_function_eV": 0.49, "atoms_around_the_adatom_A": "Nb 0.00 0.00 0.00; H -0.28 -1.08 1.49; N 1.52 -0.10 -1.09; N -1.04 1.45 -0.95; N -1.03 -1.51 -1.05; Ti -0.24 -0.10 -2.44; H -1.40 -2.08 -0.30; H -1.73 1.95 -0.37; H 1.51 2.99 -0.18; H 1.45 -3.03 -0.19; N 1.51 2.92 -1.19; Ti 2.38 1.42 -2.26; N 1.51 -3.06 -1.20; Ti 2.39 -1.56 -2.26; H -3.67 -0.07 -0.19; Ti -0.21 2.95 -2.28; N 0.63 1.42 -3.51; N -3.66 -0.06 -1.21; Ti -0.21 -3.09 -2.30; N 0.64 -1.57 -3.53; Ti -2.86 1.43 -2.32; Ti -2.83 -1.56 -2.30; N -1.97 -0.07 -3.54"}, "rearranged structure": {"energy_over_the_lowest_site_eV": -0.581, "nearest_neighbours_A": "1 H at 1.83, 1 H at 1.85, 2 N at 1.92, 1 N at 2.17, 1 H at 2.50, 1 Ti at 2.83, 2 Ti at 2.97", "height_over_the_clean_slab's_outermost_atom_A": 0.17, "most_displaced_atom_of_the_slab": "H, by 2.85 Å, with its neighbours 1 Nb at 1.85 Å", "adatom's_Bader_charge_e": 2.18, "adatom's_Hirshfeld_moment_muB": 0.0, "change_in_the_work_function_eV": 1.62, "atoms_around_the_adatom_A": "Nb 0.00 0.00 0.00; H 0.98 0.01 1.54; H -1.25 -0.01 1.37; N 0.64 -1.44 -1.10; N 0.64 1.44 -1.10; N -1.88 0.00 -1.08; H -2.48 0.00 -0.26; Ti 1.56 0.00 -2.37; Ti -1.10 -1.53 -2.30; Ti -1.10 1.54 -2.30; H 3.14 0.00 -0.19; N 3.25 0.00 -1.20; N -0.24 0.00 -3.51; H -1.94 -2.94 -0.17; H -1.94 2.95 -0.17; N -1.96 -2.99 -1.18; N -1.96 3.00 -1.18; Ti 1.46 -2.93 -2.21; Ti 1.46 2.93 -2.20"}}, "clean_surface": {"work_function_eV": {"r²SCAN+rVV10": 2.51, "rev-vdW-DF2": 2.86, "RPBE": 2.53}, "top_layer's_d_band_centre_from_the_Fermi_level_eV": {"r²SCAN+rVV10": {"Ti": 1.07}}}, "free_atom": {"moment_muB": {"r²SCAN+rVV10": 5.0, "rev-vdW-DF2": 5.0, "RPBE": 5.0}, "has_fractional_occupations_in": ["rev-vdW-DF2"]}, "notes_on_the_results": {"doubts": ["The search in r²SCAN+rVV10 ended with a site or path that DFT hadn't converged and that might change a barrier.", "The search met a structure in which the atom has gone beneath the surface, or displaced or reacted with its atoms, and which is 0.58 eV lower in r²SCAN+rVV10. So any barriers are those of a metastable adatom, and the barrier to that structure, which wasn't calculated, may be lower.", "In r²SCAN+rVV10 a path between sites that is lower than the hop leads down into a rearranged structure, on the corrected potential. It wasn't counted as a hop, so the atom may well sink or react before it hops, and no rates are given.", "At the lowest site one N–H bond has gone from 1.01 to 3.15 Å, with that H 1.85 Å from the adatom. So the adsorption energy includes a partial or whole reaction with the surface, and a hop may break and remake such bonds."]}, "run_times": ["r²SCAN+rVV10 relaxation of a clean slab (120 atoms): 717 s on 16 vCPUs (AMD EPYC).", "search for sites and paths on the learned potential PET-MAD-S v1.6.0 (121 atoms): 803 s on 8 vCPUs (AMD EPYC).", "r²SCAN+rVV10 single points that steer the search in the DFT code, 14 runs (121 atoms): 309 to 1,158 s each on 16 vCPUs (AMD EPYC, AMD EPYC 9755, Intel Xeon, Intel Xeon 6975P-C, Intel Xeon Platinum 8124M).", "search for sites and paths on the learned potential PET-MAD-S v1.6.0, corrected to the DFT points so far, 2 runs (121 atoms): 1,860 to 3,409 s each on 8 vCPUs (AMD EPYC, Intel Xeon).", "search for sites and paths on the learned potential PET-MAD-S v1.6.0, corrected to the DFT points so far, 10 runs (121 atoms): 712 to 2,620 s each on 16 vCPUs (AMD EPYC, Intel Xeon).", "r²SCAN+rVV10 points that settle a minimum, and its search for lower states, in the DFT code, 3 runs (121 atoms): 752 to 1,967 s each on 16 vCPUs (AMD EPYC, Intel Xeon).", "r²SCAN+rVV10 points that settle a saddle, and its search for lower states, in the DFT code, 2 runs (121 atoms): 520 to 708 s each on 16 vCPUs (AMD EPYC, Intel Xeon).", "search for sites between the caps, on the learned potential PET-MAD-S v1.6.0 (121 atoms): 90 s on 16 vCPUs (AMD EPYC).", "search for sites between the caps, on the learned potential PET-OMAD-S v1.0.0 (121 atoms): 75 s on 16 vCPUs (AMD EPYC).", "r²SCAN+rVV10 points that settle a saddle, and its search for lower states, in the DFT code, 10 runs (121 atoms): 53 to 296 s each on one H100.", "r²SCAN+rVV10 single points that steer the search in the DFT code, 5 runs (121 atoms): 14 to 25 s each on one H100.", "r²SCAN+rVV10 single point of a clean slab, with the search for lower states, in the DFT code (120 atoms): 526 s on 16 vCPUs (AMD EPYC).", "r²SCAN+rVV10 states of a free atom in the DFT code (1 atoms): 95 s on 8 vCPUs (AMD EPYC).", "r²SCAN+rVV10 single points for the adatom's vibrations in the DFT code, 2 runs (121 atoms): 31 to 33 s each on one H100.", "rev-vdW-DF2 relaxation of a clean slab, 2 runs (120 atoms): 29 to 290 s each on 16 vCPUs (AMD EPYC).", "rev-vdW-DF2 single point of a clean slab, with the search for lower states, in the DFT code (120 atoms): 359 s on 16 vCPUs (AMD EPYC).", "rev-vdW-DF2 states of a free atom in the DFT code (1 atoms): 48 s on 8 vCPUs (AMD EPYC).", "rev-vdW-DF2 points that settle a minimum, and its search for lower states, in the DFT code (121 atoms): 768 s on 16 vCPUs (AMD EPYC 9755).", "rev-vdW-DF2 points that settle a saddle, and its search for lower states, in the DFT code (121 atoms): 59 s on one H100.", "RPBE relaxation of a clean slab, 2 runs (120 atoms): 26 to 281 s each on 16 vCPUs (AMD EPYC).", "RPBE single point of a clean slab, with the search for lower states, in the DFT code (120 atoms): 257 s on 16 vCPUs (AMD EPYC).", "RPBE states of a free atom in the DFT code (1 atoms): 28 s on 8 vCPUs (AMD EPYC).", "RPBE points that settle a minimum, and its search for lower states, in the DFT code (121 atoms): 859 s on 16 vCPUs (Intel Xeon 6975P-C).", "RPBE points that settle a saddle, and its search for lower states, in the DFT code (121 atoms): 57 s on one H100."]}